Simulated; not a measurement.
{"material": "amorphous SiO₂/largely crystalline HfO₂ with an oxide layer of Hg, at 10.9×10¹⁴ cations/cm²", "family": "thinner and thicker dipole layers between amorphous silica and largely crystalline hafnia", "design": {"dopant": "Hg", "codopant": null, "share": 50, "cations": 12}, "added_cations_1e14_per_cm2": {"Hg": 10.88}, "method": "Learned potentials made this structure. NEP89 quenched the two films, and PET-MAD relaxed them, and then, with every mass set to 25 u, melted the middle of the stack at 5000 K, held it at 3200 K for 4.5 ps, cooled it to 1400 K in 9 ps and then to 100 K, and relaxed it. r²SCAN at 500 eV (PAW, Γ point, dipole correction) then relaxed it for up to 12 steps, towards 0.12 eV/Å. Atoms tagged 0 stayed where the potentials put them, and those tagged 2 moved as one body. The undoped stacks' and crystalline oxides' values were calculated beforehand in the DFT code, with the same PAW files. A threshold shift is the vacuum step of a blank, which is the same stack with a layer of HfO₂, less this stack's. The blank's layer has as many cations as this one. What HSE06 adds to the blank is taken from a blank with eight. No cell was tested for whether bonds still join the silica to the hafnia.", "check_against_measurements": "At this dose the method failed its check. With La, Al and Y, mean shifts from the blank were 0.37 V off, where predicting no shift gives 0.29, though the three came out in the measured order. From the stack with no layer, which wasn't the check's zero, they were 0.20 V off. The measured values were interpolated or scaled from other doses, and the other elements and quantities are unchecked at this one. No measured shift was compared for Hg.", "limits": "There is no silicon channel, gate metal or fixed charge, and the layer was put at the interface by hand. The potentials have no explicit long-range electrostatics. PET-MAD's energies favour large dipoles more than r²SCAN's do, so it probably exaggerates differences between layers. The slab's free faces can set its gap. The melt's height is fixed by an assumed volume for each oxide, which the added thickness mostly repeats.", "note": "This is one small glass. Its step scatters from glass to glass by 0.6 to 1.2 V, depending on the layer, so only the mean of many is a prediction. A state's shares are as the DFT code divides it among the atoms, and another division would give other shares.", "zero_of_the_shifts": "The blank only adds HfO₂ to HfO₂, which should shift nothing, yet its vacuum step lies 0.41 ± 0.05 V from that of the stack with no layer, for an unknown cause. So the zero of these shifts is unsure by about that much, and those from the blank were mostly more negative than the measured ones.", "r2SCAN": {"vacuum_step_hafnia_less_silica_eV": -1.344, "slab_gap_eV": 0.336, "highest_filled_state_shares": {"O": 0.92, "Si": 0.0, "Hf": 0.04, "Hg": 0.04}, "lowest_empty_state_shares": {"O": 0.54, "Si": 0.01, "Hf": 0.01, "Hg": 0.44}, "threshold_shift_V": -0.727, "largest_force_left_eV_per_angstrom": 0.279, "dopants": {"Hg": {"effective_coordination_number": 2.33, "oxygen_bond_angstrom": 2.089, "share_of_its_oxygens_on_Si": 0.39, "share_of_its_oxygens_on_Hf": 0.33}}, "Si_O_Si_bridges": 46, "oxygens_on_one_Si": 5, "O_O_bonds": 0}, "structure_from_the_learned_potentials": {"cell_angstrom": [10.5, 10.5, 31.0], "elements": "O O O Si O O Si Si O O O O O O Si O O Si Si O O O Si O O Si Si Si Si O O O Si Si O O O O O O O O O Si O Si O O O O O O Si Si Si O Si O Si O Si O O Si O Si Si O O O O O O O Hf Hf O O O Hf O O O Hf O Hf Hf O O O O Hf O Hf O O Hf O Hf O Hf O O Hf O Hf O O O O O O Hf O O O O Hf Hf Hf O O O O O Hf O Hf O O O Hf Hf Hf O O Hf O Hf O O O O O Hg O O O O Hg Hg Hg O Hg O O Hg O O Hg Hg O Hg Hg O O Hg Hg", "tags": "010101000100110001111001111100000010100001110011001100111000000011110011212111122111122221111111211112222122122221112211222111121211211221221121111111111111111111111111", "positions_angstrom": [[1.491, 1.993, 9.06], [1.768, 5.928, 11.654], [9.067, 2.102, 5.554], [2.258, 7.404, 11.953], [9.126, 8.83, 7.711], [2.528, 3.933, 10.597], [10.117, 4.784, 8.435], [3.852, 3.66, 6.723], [1.049, 8.034, 7.778], [2.942, 7.964, 10.601], [8.272, 7.332, 5.711], [5.706, 0.946, 8.281], [7.326, 2.223, 9.935], [0.23, 10.167, 9.176], [5.2, 6.271, 7.337], [8.322, 10.027, 5.516], [3.523, 3.583, 8.283], [0.609, 0.993, 9.978], [2.118, 4.357, 12.1], [0.516, 4.034, 12.47], [8.934, 8.996, 11.91], [2.605, 4.09, 5.81], [10.39, 8.672, 8.714], [1.496, 0.537, 11.245], [9.462, 6.296, 12.08], [8.421, 2.236, 11.139], [7.662, 10.037, 11.75], [9.809, 4.739, 11.612], [1.323, 4.971, 6.185], [8.034, 4.657, 5.907], [4.728, 7.453, 6.331], [4.507, 6.543, 8.785], [7.152, 0.854, 9.032], [3.943, 8.838, 6.627], [5.471, 8.494, 10.143], [4.949, 4.838, 6.633], [10.107, 4.768, 10.02], [9.481, 3.463, 7.731], [6.614, 1.457, 5.835], [8.233, 0.871, 7.813], [0.058, 4.29, 5.445], [7.469, 10.186, 10.105], [2.587, 2.426, 12.645], [4.12, 7.996, 9.462], [1.112, 4.947, 7.813], [1.286, 8.006, 6.166], [9.838, 1.826, 10.477], [3.711, 1.701, 10.35], [4.82, 10.1, 6.2], [6.773, 6.34, 7.598], [8.545, 3.722, 11.805], [10.147, 7.712, 9.976], [9.26, 3.594, 6.114], [5.319, 1.043, 6.69], [2.841, 2.808, 9.511], [3.228, 7.341, 13.29], [2.964, 1.112, 11.681], [9.29, 6.03, 7.796], [9.034, 8.709, 6.087], [0.013, 8.662, 5.437], [8.076, 6.075, 6.714], [2.578, 8.879, 5.777], [1.52, 6.485, 5.688], [8.101, 0.973, 6.19], [6.518, 9.471, 12.672], [4.03, 5.968, 13.88], [9.948, 7.812, 11.576], [0.864, 8.197, 12.319], [3.565, 8.89, 8.206], [4.25, 2.17, 6.294], [3.731, 10.441, 12.389], [8.073, 1.074, 12.23], [6.931, 5.424, 24.856], [6.94, 3.694, 17.441], [4.218, 5.662, 24.956], [4.642, 9.024, 21.255], [7.907, 5.281, 19.495], [2.615, 0.866, 21.56], [0.136, 5.761, 19.687], [4.335, 1.759, 24.996], [8.242, 0.31, 24.998], [5.576, 0.386, 21.353], [7.495, 4.188, 21.75], [9.501, 8.849, 21.193], [3.341, 0.524, 19.095], [7.0, 7.352, 24.17], [1.436, 3.618, 23.387], [5.297, 7.374, 25.389], [0.016, 3.542, 24.975], [5.083, 3.491, 21.348], [2.048, 7.604, 17.918], [1.18, 3.917, 19.675], [8.181, 7.452, 20.582], [1.652, 10.445, 19.962], [8.297, 1.38, 22.641], [4.303, 1.909, 15.521], [9.593, 9.132, 24.791], [0.133, 7.261, 21.753], [3.974, 5.297, 21.096], [0.36, 8.846, 19.609], [9.579, 1.656, 20.991], [8.059, 8.11, 25.563], [8.346, 6.235, 23.025], [9.209, 5.161, 24.55], [5.726, 2.008, 23.563], [3.978, 1.901, 20.517], [2.749, 2.168, 23.914], [4.929, 5.449, 23.141], [0.304, 10.391, 21.683], [2.364, 5.074, 24.393], [3.013, 0.051, 25.155], [8.518, 9.065, 23.081], [6.42, 3.93, 23.408], [4.008, 5.878, 15.516], [3.368, 9.397, 22.887], [2.367, 3.767, 21.528], [10.292, 6.821, 25.036], [4.208, 8.988, 24.625], [6.518, 6.928, 19.507], [6.837, 0.387, 19.4], [4.666, 3.709, 25.47], [5.526, 0.069, 25.116], [8.054, 3.349, 24.454], [5.579, 2.006, 19.189], [7.388, 0.165, 17.489], [9.161, 5.577, 21.17], [3.002, 3.087, 19.115], [9.42, 1.854, 24.333], [5.979, 9.004, 19.588], [0.241, 0.404, 24.943], [2.555, 6.574, 21.953], [6.65, 3.692, 19.871], [6.862, 0.169, 23.49], [1.575, 7.186, 20.157], [8.935, 8.718, 15.057], [2.912, 7.402, 24.851], [1.722, 0.272, 23.422], [2.907, 8.756, 20.319], [1.328, 6.879, 23.644], [5.833, 8.823, 23.222], [0.308, 1.997, 22.84], [0.045, 5.108, 22.977], [0.87, 8.848, 23.759], [10.012, 3.66, 20.861], [3.445, 2.42, 17.272], [8.521, 10.369, 20.324], [5.561, 6.057, 13.368], [0.619, 1.694, 19.618], [0.726, 1.311, 15.998], [10.022, 10.292, 15.586], [5.782, 7.399, 11.843], [7.456, 8.178, 16.333], [3.178, 4.699, 13.306], [10.353, 6.799, 14.791], [2.625, 5.537, 19.587], [6.292, 7.069, 17.535], [3.676, 8.297, 16.964], [0.51, 3.932, 17.626], [5.156, 9.137, 15.88], [5.59, 4.931, 16.472], [1.674, 1.851, 14.348], [8.045, 2.197, 19.74], [1.138, 5.93, 17.0], [8.975, 3.867, 17.482], [5.318, 5.226, 19.45], [5.151, 7.08, 21.082], [5.971, 1.079, 16.388], [4.571, 9.819, 14.077]]}, "structure_after_r2SCAN": {"cell_angstrom": [10.5, 10.5, 31.0], "elements": "O O O Si O O Si Si O O O O O O Si O O Si Si O O O Si O O Si Si Si Si O O O Si Si O O O O O O O O O Si O Si O O O O O O Si Si Si O Si O Si O Si O O Si O Si Si O O O O O O O Hf Hf O O O Hf O O O Hf O Hf Hf O O O O Hf O Hf O O Hf O Hf O Hf O O Hf O Hf O O O O O O Hf O O O O Hf Hf Hf O O O O O Hf O Hf O O O Hf Hf Hf O O Hf O Hf O O O O O Hg O O O O Hg Hg Hg O Hg O O Hg O O Hg Hg O Hg Hg O O Hg Hg", "tags": "010101000100110001111001111100000010100001110011001100111000000011110011212111122111122221111111211112222122122221112211222111121211211221221121111111111111111111111111", "positions_angstrom": [[1.491, 1.993, 9.06], [1.796, 5.936, 11.609], [9.067, 2.102, 5.554], [2.246, 7.415, 11.898], [9.126, 8.83, 7.711], [2.528, 3.94, 10.596], [10.117, 4.784, 8.435], [3.852, 3.66, 6.723], [1.049, 8.034, 7.778], [2.923, 8.01, 10.578], [8.272, 7.332, 5.711], [5.706, 0.946, 8.281], [7.292, 2.22, 9.946], [0.245, 10.152, 9.218], [5.2, 6.271, 7.337], [8.322, 10.027, 5.516], [3.523, 3.583, 8.283], [0.589, 1.012, 9.976], [2.116, 4.356, 12.103], [0.514, 4.065, 12.472], [8.932, 8.977, 11.903], [2.605, 4.09, 5.81], [10.39, 8.672, 8.714], [1.444, 0.63, 11.295], [9.436, 6.281, 12.065], [8.406, 2.241, 11.127], [7.684, 10.039, 11.741], [9.795, 4.732, 11.607], [1.323, 4.971, 6.185], [8.034, 4.657, 5.907], [4.728, 7.453, 6.331], [4.507, 6.543, 8.785], [7.152, 0.854, 9.032], [3.943, 8.838, 6.627], [5.449, 8.542, 10.122], [4.949, 4.838, 6.633], [10.108, 4.753, 10.023], [9.481, 3.463, 7.731], [6.614, 1.457, 5.835], [8.233, 0.871, 7.813], [0.058, 4.29, 5.445], [7.477, 10.182, 10.104], [2.618, 2.542, 12.644], [4.109, 7.997, 9.438], [1.112, 4.947, 7.813], [1.286, 8.006, 6.166], [9.806, 1.847, 10.431], [3.696, 1.706, 10.367], [4.82, 10.1, 6.2], [6.773, 6.34, 7.598], [8.533, 3.715, 11.814], [10.17, 7.698, 9.976], [9.26, 3.594, 6.114], [5.319, 1.043, 6.69], [2.837, 2.814, 9.504], [3.146, 7.417, 13.292], [2.915, 1.185, 11.7], [9.29, 6.03, 7.796], [9.034, 8.709, 6.087], [0.013, 8.662, 5.437], [8.076, 6.075, 6.714], [2.578, 8.879, 5.777], [1.52, 6.485, 5.688], [8.101, 0.973, 6.19], [6.56, 9.456, 12.686], [3.994, 6.059, 13.85], [9.905, 7.773, 11.558], [0.834, 8.175, 12.33], [3.565, 8.89, 8.206], [4.25, 2.17, 6.294], [3.598, 10.502, 12.492], [8.086, 1.072, 12.224], [7.339, 5.974, 24.225], [7.52, 4.183, 16.873], [4.626, 6.211, 24.325], [5.069, 9.535, 20.626], [8.371, 5.813, 18.848], [3.057, 1.438, 20.905], [0.607, 6.253, 19.099], [4.743, 2.308, 24.364], [8.65, 0.86, 24.367], [6.03, 0.9, 20.69], [7.925, 4.734, 21.116], [9.913, 9.393, 20.608], [3.838, 1.047, 18.468], [7.408, 7.902, 23.538], [1.844, 4.167, 22.756], [5.705, 7.924, 24.758], [0.424, 4.091, 24.344], [5.503, 4.015, 20.72], [2.297, 8.357, 17.082], [1.631, 4.386, 19.145], [8.638, 7.988, 19.933], [2.12, 11.024, 19.301], [8.714, 1.922, 22.004], [5.045, 2.693, 15.014], [10.001, 9.682, 24.16], [0.552, 7.808, 21.141], [4.418, 5.82, 20.426], [0.807, 9.397, 18.981], [10.014, 2.175, 20.395], [8.467, 8.66, 24.931], [8.754, 6.784, 22.394], [9.617, 5.711, 23.918], [6.134, 2.558, 22.931], [4.544, 2.339, 19.921], [3.157, 2.718, 23.283], [5.337, 5.998, 22.51], [0.752, 10.926, 21.029], [2.772, 5.624, 23.762], [3.421, 0.6, 24.524], [8.926, 9.615, 22.45], [6.828, 4.48, 22.776], [4.077, 6.119, 15.47], [3.786, 9.939, 22.225], [2.732, 4.463, 20.906], [10.7, 7.371, 24.404], [4.616, 9.538, 23.994], [6.97, 7.453, 18.888], [7.342, 0.895, 18.708], [5.074, 4.258, 24.839], [5.934, 0.619, 24.484], [8.462, 3.898, 23.823], [6.081, 2.512, 18.515], [8.132, 0.746, 16.831], [9.59, 6.101, 20.572], [3.515, 3.651, 18.625], [9.828, 2.403, 23.701], [6.449, 9.529, 18.912], [0.649, 0.954, 24.312], [3.003, 7.146, 21.296], [7.144, 4.212, 19.25], [7.27, 0.718, 22.859], [1.968, 7.748, 19.612], [9.577, 9.305, 14.863], [3.32, 7.952, 24.22], [2.13, 0.822, 22.791], [3.37, 9.269, 19.595], [1.736, 7.429, 23.013], [6.241, 9.372, 22.591], [0.734, 2.529, 22.213], [0.45, 5.657, 22.339], [1.278, 9.398, 23.127], [10.424, 4.176, 20.255], [4.118, 3.059, 16.787], [8.979, 10.89, 19.681], [5.512, 6.102, 13.306], [1.079, 2.277, 19.02], [1.398, 1.682, 16.377], [10.467, 10.857, 15.905], [5.734, 7.39, 11.754], [7.868, 8.675, 15.822], [3.094, 4.787, 13.381], [11.291, 7.966, 14.786], [3.087, 6.201, 18.831], [6.639, 7.515, 16.896], [4.182, 9.043, 16.673], [1.094, 4.497, 16.945], [5.753, 9.977, 15.807], [5.973, 5.371, 16.095], [2.093, 2.138, 14.556], [8.503, 2.705, 19.118], [1.935, 6.372, 16.707], [9.53, 4.473, 16.895], [5.778, 5.729, 18.812], [5.604, 7.605, 20.432], [6.754, 1.837, 15.754], [4.853, 10.353, 14.029]]}, "run_times": ["melt and quench of 2 cells with the learned potential PET-MAD, 64 runs (168 atoms): 2,185 to 7,542 s each on 4 vCPUs (AMD EPYC, Intel Xeon).", "r²SCAN relaxation, 117 runs (168 atoms): 182 to 1,627 s each on 16 vCPUs (AMD EPYC, Intel Xeon).", "HSE06 single point, 3 runs (168 atoms): 560 to 1,955 s each on 16 vCPUs (AMD EPYC, Intel Xeon)."]}